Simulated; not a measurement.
{"subject": "Diffusion of one Pd adatom on monolayer 1T-SnS₂", "series": ["Adatoms on monolayer 1T-SnS₂, in which the adatom changes", "Pd adatoms on free-standing monolayers, in which the monolayer changes"], "substrate": "The cell has Sn₁₆S₃₂ and one adatom, in 14.62 × 14.62 Å at 60°, and is 18.4 Å high. The sheet is free-standing, with no atom held, and its unstrained r²SCAN+rVV10 lattice constant is 3.655 Å. The clean slab was relaxed in each semilocal method, also from one random shake, which found nothing lower by over 0.02 eV.", "method": {"r²SCAN+rVV10": "Plane-wave PAW in the DFT code, with a cutoff of 450 eV (the middle of a smooth one), 2 × 2 k-points centred on Γ, Gaussian smearing of 0.01 eV extrapolated to zero, and a dipole correction. Spin is collinear, with a free moment. Each site and saddle is converged to 0.03 eV/Å on DFT's own forces, and each saddle's DFT curvature along its path is negative or nearly zero, unless a doubt says otherwise. Forces had an SCF tolerance of 1e-6 eV an atom, which is looser than the default. Each energy had the default, and the program's search for lower electronic states.", "rev-vdW-DF2": "Converged in the same way at its own lattice constant (+0.8%), with a cutoff of 420 eV. Its points began at r²SCAN+rVV10's, and it had no search of its own for other sites or paths.", "PBEsol": "Converged in the same way at its own lattice constant (-0.3%), with a cutoff of 420 eV. Its points began at r²SCAN+rVV10's, and it had no search of its own for other sites or paths.", "HSE06+D3(BJ)": "Single points on r²SCAN+rVV10's structures, at 420 eV, with the search for lower electronic states. D3 has its published weights, under which its coefficients can jump along a path, so the barriers are HSE06's without it. Only each route's highest saddle was repeated.", "search": "The learned potential PET-MAD-S v1.6.0, corrected to this case's 17 r²SCAN+rVV10 points, proposed the structures. From 8 unlike places it found 2 sites and traced 2 paths between sites. Exchange with the surface's atoms isn't covered. Every energy here is DFT's, but which sites a saddle joins, and the stability of each point in other directions, rest on that corrected potential.", "left_out": "The energies have no zero-point or thermal part, and no spin–orbit coupling. The cell is neutral, and the surface has no defects but those named."}, "known_errors": ["Against 87 measured barriers on flat faces, mostly of metals, r²SCAN+rVV10's median error is 26% (0.08 eV), more often too high than too low, which misses our mark of 20%. Between cases that share an adatom or a substrate and differ by over 0.1 eV, it has the right order in 169 of 186 pairs, with a mean error of 47% of the mean difference. The measurements have errors too, and those of different laboratories sometimes differ severalfold. Only 9 of them aren't on metals (Ge(001), Si(001), TiO2(110), graphene), and there the median error is 31% (0.09 eV), or 26% in PBEsol.", "Against 26 measured adsorption energies of metal atoms, nearly all on metals, r²SCAN+rVV10's median error is 26% (0.53 eV; always guessing the measured median gives 15%), and it binds too strongly in 21. That misses our mark of 10%.", "A harder search from other starts, begun on another potential, was made for 10 random cases of this sort. It changed 1 of 8 barriers by over 0.03 eV (+0.03 eV), and 1 more had a value in only one of the searches. Rearranged structures are only met by chance, and it met one over 0.1 eV below the usual search's lowest in none of those cases. In one its lowest site was 0.4 eV (15%) higher.", "In 5 random cases on sheets, a wider cell changed barriers by a mean of 0.01 eV (2% of their mean size) and at most 0.02 eV, and adsorption energies by a mean of 0.03 eV (1% of their mean size) and at most 0.08 eV. In 1 case the larger cell gave no barrier."], "meanings": "An adsorption energy is from the clean slab and the free atom, and is negative where the atom binds. A barrier for hopping is the highest saddle on the lowest route that was found from the adatom's lowest site to a copy of it, less that site's energy. A structure counts as rearranged, and not as a site, if an atom of the slab has left its place, or if the adatom lies over 2 Å below where it would touch the slab from above (by covalent radii).", "energies_eV": {"barrier for hopping, in the easiest direction": {"r²SCAN+rVV10": 0.946, "rev-vdW-DF2": 0.912, "PBEsol": 0.927, "HSE06": 0.906}, "adsorption energy": {"r²SCAN+rVV10": -3.589, "rev-vdW-DF2": -3.413, "PBEsol": -3.879, "HSE06+D3(BJ)": -3.112}}, "agreement_between_methods": ["The barrier for hopping spans 0.040 eV among these 4 methods, or 4% of their mean size.", "The adsorption energy spans 0.767 eV among these 4 methods, or 22% of their mean size.", "They agree on the sign of each energy that more than one of them gives."], "rates_per_second": {"about": "At 25, 100, 250 and 400 °C, for crossing one copy of that saddle from the site that its barrier counts from, by transition-state theory with no tunnelling or recrossing. Every method takes r²SCAN+rVV10's prefactors, which treat the adatom alone, on a held slab, as a quantum harmonic oscillator. The prefactors haven't been checked against measurements, and an error of 0.1 eV in a barrier changes a rate 49-fold at 25 °C and 5.6-fold at 400 °C.", "hopping, in the easiest direction": {"prefactor": "9.0e12, 8.9e12, 8.7e12, 8.7e12 (from vibrations of 4.0, 4.1 and 5.7 THz at the site, and 2.8 and 3.9 THz across the saddle)", "r²SCAN+rVV10": "9.2e-4, 1.5e0, 6.7e3, 7.2e5", "rev-vdW-DF2": "3.5e-3, 4.3e0, 1.4e4, 1.3e6", "PBEsol": "1.9e-3, 2.7e0, 1.0e4, 1.0e6", "HSE06": "4.4e-3, 5.1e0, 1.6e4, 1.4e6", "fastest_over_slowest": "4.7, 3.5, 2.4, 2"}}, "routes_in_r²SCAN+rVV10": {"barrier for hopping, in the easiest direction": "Routes of this height span the whole plane. On the corrected potential one of them has 2 moves, of 2.3 and 2.4 Å, and advances by (-1.8, -3.2) Å."}, "sites_and_saddles_in_r²SCAN+rVV10": {"lowest site": {"nearest_neighbours_A": "3 S at 2.33, 1 Sn at 2.45", "height_over_the_clean_slab's_outermost_atom_A": 0.22, "most_displaced_atom_of_the_slab": "Sn, by 0.77 Å", "adatom's_Bader_charge_e": 0.08, "adatom's_Hirshfeld_moment_muB": 0.0, "highest_filled_and_lowest_empty_level_at_the_sampled_k_points_from_the_vacuum_eV": {"r²SCAN+rVV10": [-6.1, -5.14], "HSE06+D3(BJ)": [-6.43, -4.91]}, "atoms_around_the_adatom_A": "Pd 0.00 0.00 0.00; S 2.01 1.17 -0.14; S -2.02 1.16 -0.14; S -0.01 -2.33 -0.14; Sn 0.00 0.00 -2.45; S 1.96 -1.13 -3.29; S 0.00 2.26 -3.29; S -1.96 -1.13 -3.29; Sn 3.69 0.03 -1.64; Sn 1.81 -3.21 -1.63; Sn 1.87 3.18 -1.64; Sn -1.88 3.18 -1.64; Sn -1.82 -3.21 -1.64; Sn -3.69 0.03 -1.64; S 3.63 -2.10 -0.21; S 0.00 4.19 -0.21"}, "saddle of the hop": {"energy_over_the_lowest_site_eV": 0.946, "place": "0.4 Å from the site above a chalcogen of the lower plane", "nearest_neighbours_A": "2 S at 2.33, 1 S at 2.58, 1 Sn at 2.89", "height_over_the_clean_slab's_outermost_atom_A": 1.04, "most_displaced_atom_of_the_slab": "S, by 0.21 Å", "adatom's_Bader_charge_e": 0.17, "adatom's_Hirshfeld_moment_muB": 0.0, "highest_filled_and_lowest_empty_level_at_the_sampled_k_points_from_the_vacuum_eV": {"r²SCAN+rVV10": [-5.83, -5.11], "HSE06+D3(BJ)": [-6.18, -4.93]}, "adatom's_rough_share_of_the_motion_along_the_path": 0.58, "atoms_around_the_adatom_A": "Pd 0.00 0.00 0.00; S -0.54 2.02 -1.03; S 1.48 -1.48 -1.03; S -2.04 -1.18 -1.04; Sn 1.42 0.82 -2.38; Sn -2.23 0.88 -2.59; Sn -0.35 -2.37 -2.59; S 3.26 1.88 -0.98; S -0.31 -0.18 -3.96"}, "other site 1": {"energy_over_the_lowest_site_eV": 0.628, "place": "the site above a chalcogen of the lower plane", "nearest_neighbours_A": "3 S at 2.39", "height_over_the_clean_slab's_outermost_atom_A": 1.25, "most_displaced_atom_of_the_slab": "Sn, by 0.15 Å", "adatom's_Bader_charge_e": 0.26, "adatom's_Hirshfeld_moment_muB": 0.0, "highest_filled_and_lowest_empty_level_at_the_sampled_k_points_from_the_vacuum_eV": {"r²SCAN+rVV10": [-5.78, -5.1]}, "atoms_around_the_adatom_A": "Pd 0.00 0.00 0.00; S 1.73 -1.00 -1.30; S 0.00 2.00 -1.30; S -1.73 -1.00 -1.30; Sn -1.85 1.07 -2.87; Sn 1.84 1.07 -2.87; Sn 0.00 -2.13 -2.87"}}, "clean_surface": {"band_edges_on_a_Γ_centred_3x3_mesh_from_the_vacuum_eV": {"r²SCAN+rVV10": [-7.12, -5.16], "HSE06+D3(BJ)": [-7.41, -4.94]}, "the_same_at_the_k_points_of_the_adatom's_runs,_which_can_miss_the_edges": {"r²SCAN+rVV10": [-7.12, -5.16], "HSE06+D3(BJ)": [-7.41, -4.94]}}, "free_atom": {"moment_muB": {"r²SCAN+rVV10": 0.0, "rev-vdW-DF2": 0.0, "PBEsol": 0.0, "HSE06+D3(BJ)": 0.0}}, "run_times": ["r²SCAN+rVV10 scan of a sheet's lattice constant in the DFT code (3 atoms): 14 s on 8 vCPUs (AMD EPYC).", "r²SCAN+rVV10 relaxation of a clean slab (48 atoms): 58 s on 16 vCPUs (AMD EPYC).", "search for sites and paths on the learned potential PET-MAD-S v1.6.0 (49 atoms): 80 s on 8 vCPUs (Intel Xeon).", "r²SCAN+rVV10 single points that steer the search in the DFT code, 5 runs (49 atoms): 11 to 24 s each on one H100.", "search for sites and paths on the learned potential PET-MAD-S v1.6.0, corrected to the DFT points so far, 3 runs (49 atoms): 221 to 516 s each on 8 vCPUs (AMD EPYC, Intel Xeon).", "r²SCAN+rVV10 points that settle a minimum, and its search for lower states, in the DFT code, 2 runs (49 atoms): 27 to 29 s each on one H100.", "r²SCAN+rVV10 points that settle a saddle, and its search for lower states, in the DFT code (49 atoms): 50 s on one H100.", "r²SCAN+rVV10 single point of a clean slab, with the search for lower states, in the DFT code (48 atoms): 44 s on 16 vCPUs (AMD EPYC).", "r²SCAN+rVV10 states of a free atom in the DFT code (1 atoms): 108 s on 8 vCPUs (AMD EPYC).", "r²SCAN+rVV10 single point of a clean slab, for its band edges, in the DFT code (48 atoms): 8 s on one H200.", "r²SCAN+rVV10 single points for the adatom's vibrations in the DFT code, 2 runs (49 atoms): 17 to 25 s each on one H100.", "rev-vdW-DF2 scan of a sheet's lattice constant in the DFT code (3 atoms): 21 s on 8 vCPUs (AMD EPYC).", "rev-vdW-DF2 relaxation of a clean slab, 2 runs (48 atoms): 14 to 67 s each on 16 vCPUs (AMD EPYC).", "rev-vdW-DF2 single point of a clean slab, with the search for lower states, in the DFT code (48 atoms): 38 s on 16 vCPUs (AMD EPYC).", "rev-vdW-DF2 states of a free atom in the DFT code (1 atoms): 28 s on 8 vCPUs (AMD EPYC).", "rev-vdW-DF2 points that settle a minimum, and its search for lower states, in the DFT code (49 atoms): 24 s on one H100.", "rev-vdW-DF2 points that settle a saddle, and its search for lower states, in the DFT code (49 atoms): 30 s on one H100.", "PBEsol scan of a sheet's lattice constant in the DFT code (3 atoms): 15 s on 8 vCPUs (AMD EPYC).", "PBEsol relaxation of a clean slab, 2 runs (48 atoms): 8 to 37 s each on 16 vCPUs (AMD EPYC).", "PBEsol single point of a clean slab, with the search for lower states, in the DFT code (48 atoms): 32 s on 16 vCPUs (AMD EPYC).", "PBEsol states of a free atom in the DFT code (1 atoms): 14 s on 8 vCPUs (AMD EPYC).", "PBEsol points that settle a minimum, and its search for lower states, in the DFT code (49 atoms): 33 s on one H100.", "PBEsol points that settle a saddle, and its search for lower states, in the DFT code (49 atoms): 28 s on one H100.", "HSE06+D3(BJ) single point of a clean slab, with the search for lower states, in the DFT code (48 atoms): 22 s on one H200.", "HSE06+D3(BJ) states of a free atom in the DFT code (1 atoms): 29 s on 8 vCPUs (AMD EPYC).", "HSE06+D3(BJ) single point of a clean slab, for its band edges, in the DFT code (48 atoms): 8 s on one H200.", "HSE06+D3(BJ) single points, with the search for lower states, in the DFT code (49 atoms): 36 s on one H100."]}